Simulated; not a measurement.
{"formula": "Pd2Be", "space_group": "I4/mmm", "property": "Seebeck coefficient against doping and temperature", "of": {"carriers": "holes"}, "method": {"name": "Boltzmann equation at a constant relaxation time, on r²SCAN's bands with spin–orbit coupling", "program": "The DFT code and BoltzTraP2 26.3.1", "known_error": "In our tests on six undoped semimetals at 300 K, it had the wrong sign in four, and missed the measured coefficients by 9 to 177 μV/K. In later tests with the DFT code on ScAs and WSi₂, whose bands overlap by over 1 eV, it had the right signs, and missed their small coefficients by up to 7 μV/K. Our only test on a doped crystal whose bands overlap by over 0.1 eV in r²SCAN was Cu₃SbSe₄, which is really a semiconductor, and there it missed measured coefficients by up to 340 μV/K."}, "notes": ["Each mass is that of one parabolic band with as many holes and the same conductivity or Seebeck coefficient. Those are of the holes alone, and count the undoped crystal's own among them. The Seebeck mass is null where no such band was found.", "The values without an axis are for grains of all orientations side by side.", "While one sign of carrier conducts, the coefficient depends on how the relaxation time changes with energy, and not on its length. The second set of values has scattering in proportion to the density of states, which in doped crystals missed measurements by more, nearly always falling short, and sometimes had the wrong sign. Among undoped semimetals it had the measured sign in CoSi, NbP, NbAs, TaAs and ScAs, but on r²SCAN's bands not in Fe₂VAl.", "Doping only moves the Fermi level in the static crystal's bands, which is crude at 10²¹ per cm³. Phonon drag and polarons are left out, and whether the crystal can be so doped or so heated isn't calculated."], "caution": "Some of these results are doubtful; see the notes after them.", "values": {"seebeck_coefficient_microvolt_per_K": null}, "structure": {"cell": {"a": 2.754, "c": 9.789}, "sites": [["Pd", "4e", 0, 0, 0.3563], ["Be", "2a", 0, 0, 0]], "relaxed_in": "r²SCAN", "starting_structure": "a calculated one from the Materials Project"}, "ground_state": {"method": "r²SCAN", "program": "dft", "energy_above_hull_meV_per_atom": 0, "magnetic_order": "none"}, "notes_on_the_results": {"notes": ["The interpolation misses further points by about 12 meV and puts a band edge 44 meV beyond every calculated level, which is more than our check allows. So the figures are only a guide, and aren't counted as this crystal's values.", "The undoped crystal's own electrons and holes change the coefficient by 10 μV/K or more up to 10²¹ per cm³ at 300 K, up to 10²¹ at 600 K and up to 10²¹ at 900 K, and the second set's often at heavier doping and lower temperature too. Those values, of which some even have their sign reversed, hang on the overlap, and on giving electrons and holes the same relaxation time.", "The bands have an overlap of 3.15 eV, against an overlap of 3.27 eV without spin–orbit coupling. A narrow gap or an overlap can change much with the method, and these results with it.", "Within 0.3 eV of their top, the valence bands have maxima at a point near k = (0.41, 0.39, 1) (4 valleys), at a point near k = (0.5, 0.47, 0.5) (2 valleys, 0.04 eV lower) and at a point near k = (0.5, 0.41, 0.5) (8 valleys, 0.16 eV lower). Here k is in the reciprocal axes of the conventional cell. Valleys with a barrier of under 15 meV between them count as one.", "BoltzTraP2 interpolated the bands from 626 k-points that symmetry leaves distinct, and misses further points in and around the overlap by about 12 meV.", "If the real crystal has a gap, even HSE06 may leave it too narrow or closed, since the structure was relaxed without one, which can move the bonds that set it.", "The undoped values hang on the overlap, and the coefficient above all on the assumption that electrons and holes have the same relaxation time.", "No doping that was calculated gives the coefficient the carriers' own sign, so they have no power factor.", "The remaining notes are on the crystal's structure and ground state.", "Learned potentials relaxed some other structures of this formula and put them higher, and DFT didn't calculate them, so one may still be lower."]}, "run_times": {"this_property": ["r²SCAN+SOC single point with band energies (3 atoms, 1,728 k-points, bands at 108 k-points): 17 s on 4 vCPUs (AMD EPYC).", "r²SCAN+SOC single point with band energies, 2 runs (3 atoms, 1,728 k-points): 8 s (bands at 262 k-points) and 9 s (bands at 292 k-points) on 16 vCPUs.", "BoltzTraP2, band interpolation and Boltzmann transport (3 atoms, 7 bands, 626 irreducible k-points): 14 s on 4 vCPUs (AMD EPYC).", "BoltzTraP2, band interpolation and search for valleys (3 atoms, 7 bands, 626 irreducible k-points): 9 s on 4 vCPUs (AMD EPYC).", "Together these used 7.2 vCPU-minutes."]}}